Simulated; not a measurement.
{"title": "Selective deposition: Mo(CO)₆ [hexacarbonylmolybdenum] on a layer of the inhibitor Hthd [2,2,6,6-tetramethyl-3,5-heptanedione (enol)] on amorphous Al₂O₃ with 7.2 OH per nm²", "layer": {"each_molecule_binds_by": "Hthd + OH* → C₁₁H₁₉O₂* + H₂O", "molecules_in_the_full_cell": 2, "molecules_per_nm2": 1.8, "note": "The layer is taken as given here, whether or not it would form and last at a process's temperature."}, "notation": "A star marks what is bound to the surface, and an inhibitor's group is written as its formula in square brackets.", "series": [{"series": "Selective deposition: Mo(CO)₆ [hexacarbonylmolybdenum] on a layer of Hthd [2,2,6,6-tetramethyl-3,5-heptanedione (enol)] on each surface", "what_changes": "the surface"}, {"series": "Selective deposition: each precursor on a layer of Hthd [2,2,6,6-tetramethyl-3,5-heptanedione (enol)] on amorphous Al₂O₃ with 7.2 OH per nm²", "what_changes": "the precursor"}, {"series": "Selective deposition: Mo(CO)₆ [hexacarbonylmolybdenum] on a layer of each inhibitor on amorphous Al₂O₃ with 7.2 OH per nm²", "what_changes": "the inhibitor"}], "method": {"slab": "The slab was cut from a glass that the learned potential PET-MAD-S 1.6 quenched from the melt, and that r²SCAN+rVV10 relaxed to zero stress. Its lower part is held, and carries three split water molecules. That potential placed the water, and annealed the slab, and r²SCAN+rVV10 then chose among several forms. Learned potentials proposed the layer's packing. For this record DFT relaxed all but the 52 held atoms of the slab's 171 (Al₃₆C₂₂H₅₀O₆₃), in a periodic cell of 10.36 by 10.70 Å at 90° (1.11 nm²) that is 32.5 Å high. Those atoms and that height are the full layer's.", "dft": "Plane-wave PAW DFT, with a cutoff of 540 eV (around which the plane waves fade out), the Γ point alone, Gaussian smearing of 0.01 eV and a dipole correction. Each gas is one molecule in a box, at the same cutoff. Structures were converged on r²SCAN+rVV10's own forces, to 0.05 eV/Å, or at worst 0.1, unless a doubt says otherwise, by our optimiser, in which a learned potential only chooses the next point. Each energy is then a single point with a search for lower electronic states, magnetic ones included. The values in HSE06-D3(BJ), optB88-vdW, rev-vdW-DF2 and ωB97M-V are such single points on r²SCAN+rVV10's structures, and not those methods' own minima or saddles.", "search": "The structures were proposed by the potential PET-MAD (PET-MAD-S 1.6, learned from r²SCAN without spin), with D3(BJ) added. For binding, the whole precursor was dropped on the layer from up to 32 starts, and the lowest were briefly annealed with the layer. A reaction's own start counts as bound too, unless the potential's way in to it has a hump that would hinder it. A lower start behind such a hump is noted, or listed as a reaction if it binds by over 1.8 eV. Each search's energies count from the lowest, in DFT, of a few forms of the layer alone, among them any lower one that it had itself made. These reactions were searched, unless a note says otherwise: up to three sorts with the face itself, at the roomiest places that the layer leaves, and the likeliest of a few sorts of attack on the inhibitor. For each, the precursor was lowered into the layer from up to 32 starts, held with its bonds half made, and annealed. The lowest structures were climbed to saddles, or scanned along those bonds. Where the top was low, the precursor was also drawn back out by stages, to look for a higher point on its way in. DFT then converged the best path's top and its products, but didn't follow the path between them. A saddle has a negative curvature in DFT along the reacting bonds, and may have soft unstable motions besides. Where none was reached, the top is a structure that springs held, without the springs' energy, which can lie above or below the true saddle. Where the way in has a top too, the values are for the one whose free energy at 500 K is estimated to be higher, and each rate takes whichever is higher by its own method and temperature. One search or more was repeated with springs that keep the face's reacting atoms or the attacked inhibitor in place, as its first path had strayed. That can also bar a real path, such as one that pulls an atom out of the face. A second learned potential also annealed some of the best structures, and its structure is used where DFT found that clearly lower. A lower pose or path, or another reaction altogether, may exist.", "states": "All of these are r²SCAN+rVV10's, unless a key names another method. An atom's number is its place in the cell, and a bonded neighbour is any atom within about 1.3 times the sum of the covalent radii, which at a saddle can be a mere contact. Energies count from the surface before the step, with any arriving gas far away. A slab's gap and edges are those of the whole thin slab at its k-points, surface states and underside included, so they aren't the material's own. The dipole is the whole cell's, and is positive where its positive end is on top. The room above a site is the mean distance to the inhibitors' nearest heavy atom from points 1.5, 3 and 4.5 Å above it, each counted up to 6 Å. Positions are those of the precursor and the atoms that hold it, with the vacuum along +z.", "rates": "Rates are by transition-state theory, from each named method's energies on r²SCAN+rVV10's structures, with a value for each temperature. The spread is the range of the methods' logarithms. rev-vdW-DF2 and optB88-vdW are close kin, so their agreement shows little. Gases are ideal, with their translation, rigid rotation, symmetry number and spin. Calculated vibrations are r²SCAN+rVV10's harmonic ones, of the whole molecule and of the surface's light atoms that it engages. A small imaginary one counts as real, and any under 50 cm⁻¹ is raised to that. Estimated vibrations come from a rule of ours, which turns a gas's rigid motions into soft vibrations and is fitted to calculated ones, so their prefactors are only typical ones. On 919 calculated states, most of them outside that fit, it misses the free energy's thermal part by 12% on average (about 13-fold in a rate at 280 °C), and by far more with bulky ligands, so it's shifted to match a like calculated state where there is one. For a bulky precursor that is bonded or reacting on an insulator's layer, that shift instead comes from fits of ours to how tightly its structure is held, made on about 4,000 calculated states. With each face left out in turn, they miss those states' thermal part by 5% on average (about threefold in a rate at 250 °C). They're less sure in the most crowded states, and at a top that is no saddle. Every site is taken to cover 0.2 nm², to match the calculated one, to ignore its neighbours and to trap each molecule that strikes it while it's empty. Desorption follows from that by detailed balance. “At once” marks a constant over kT/h, about 10¹³ s⁻¹, where this theory fails and no spread is given. A reaction's rate is how fast an unreacted site is converted for good, if that were its only reaction. A product can fall back until its by-product leaves, or until a further step uses it up, which is assumed to take a second. Only the time that a site spends unreacted is counted, so a rate can exceed that step's. The rate includes the wait for a molecule, so it can't exceed the collisions, and methods that all reach that limit may still differ on the barrier. Tunnelling, other conformers and a weakly bound molecule's free gliding are left out, so the spread isn't the whole error. These are single steps on an ideal face, and not rates of growth."}, "known_errors": ["This method's transition states missed our check against measurements: r²SCAN+rVV10 put 18 of 19, mostly of small molecules on silicon and metals, lower against the gas than experiments do, and was off by 0.38 eV on average (76% of their mean size, or 3.7 decades in a rate at 250 °C), and rev-vdW-DF2 by 0.30 eV (59%). A second check judged r²SCAN+rVV10's mean errors by pass marks that we fixed beforehand. Its measurements are mostly of small molecules, and its desorptions mostly of weakly bound ones, near 200 K. The 55 free-energy barriers to desorption from metals were 22% off, mostly too high, which passes, but is no better than guessing one value for all (rev-vdW-DF2 was 30% off, mostly too low, and misses). Without Au and Ag r²SCAN+rVV10's error is 32%, which would miss. The 31 on bare oxides and graphite were 18% off, which passes (rev-vdW-DF2 was 29% off, and misses). The 20 prefactors of desorption were 1.5 decades off, mostly too high, which only just passes, but is no better than guessing one value for all. The 16 free-energy barriers to a first reaction on metals were 26% off, mostly too low, which misses (rev-vdW-DF2 was 26% off, mostly too low, and misses). The 14 free-energy barriers to a layer's decomposition on metals were 51% off, mostly too high, which misses, and is no better than guessing one value for all (rev-vdW-DF2 was 50% off, and misses). The worst was four times too high, in a perfect layer that left its fragments no free site, and 3 more layers gave no value. The 10 chances that a precursor reacts at a collision were 4.2 decades off, too high in 8, which misses, and is no better than guessing one value for all (rev-vdW-DF2 was 4.0 decades off, too high in 8, and misses). About half of those references are our estimates from the dose that saturates a face, whereas the calculation is for its best site. The 12 chances that H₂ or CH₄ reacts at a collision with a metal were 1.6 decades off, too high in 12, which passes (rev-vdW-DF2 was 1.0 decades off, too high in 10, and passes). The 43 full layers' densities were 27% off, which misses. On metals the outcome was right for 42 of 43 molecules that react on heating, and 18 of 27 that leave whole, which misses. Another 5 of its slowest cases hadn't ended. No rate was checked for a precursor of Mo, Ru or Hf, on a native oxide, or for any precursor on a layer.", "The layer is one packing in a small periodic cell, on an ideal slab, and a missing molecule repeats in every cell. A real layer has a range of gaps, and boundaries and dirt, and can spread aside to make room. A co-reactant can also change it, as by hydrolysing a silane's remaining ligands. So these numbers don't say whether a real film grows. No barrier in a layer has been checked against a measurement.", "Forty cases on layers were searched again, from another seed and with twice the effort. In r²SCAN+rVV10, 76 bound states moved by 0.06 eV on average (5% of the binding), and three were lower by 0.2 to 0.9 eV. 126 reactions' tops moved by 0.15 eV (13% of their mean distance from the gas's level): 12 were lower by 0.2 to 1.3 eV, and 14 higher by 0.2 to 1.0. So the fastest rate at 250 °C moved over a hundredfold on 17 of 75 faces. Both searches share their potentials and their rules for sites, and can miss the same path.", "Outside the rates, energies are electronic ones, extrapolated to no smearing, with no zero-point, thermal or entropy terms and no spin–orbit coupling. They hold for this slab and coverage, and the slab's size wasn't varied for this case.", "These are calculated steps on ideal slabs, and no forecast of whether or where a film grows, even where the methods agree. A rule that we built on such steps called 22 of 50 published cases of selective deposition rightly (44%), where always saying “no selectivity” gets 25.", "The Al₂O₃ slab isn't in its lowest form. The values here count from the slab as it was prepared, unless they say otherwise."], "doubts": ["This is one patch of 1.1 nm² of one glass, whose sites differ from each other and from other patches'."], "on_the_full_layer": {"doubts": ["Some of these results are doubtful; see the notes after them."], "the_layer_alone": {"room_above_the_roomiest_site_Å": 2.9, "gap_eV": {"r²SCAN+rVV10": 3.55, "HSE06-D3(BJ)": 4.39}, "band_edges_from_the_vacuum_eV": {"r²SCAN+rVV10": {"highest_filled": -5.41, "lowest_empty": -1.86}, "HSE06-D3(BJ)": {"highest_filled": -5.83, "lowest_empty": -1.44}}, "dipole_e_Å": 0.41}, "binding": {"value": {"quantity": "adsorption energy of the whole precursor, which is negative where it binds", "eV": {"r²SCAN+rVV10": -0.4, "HSE06-D3(BJ)": -0.43, "optB88-vdW": -0.54, "rev-vdW-DF2": -0.33, "ωB97M-V": -0.47}, "agreement": "The slab's 5 methods with dispersion agree on the sign, and span 0.21 eV, or 53% of r²SCAN+rVV10's value."}, "held_by": "no bond or hydrogen bond, going by distances", "shortest_distances_Å": {"its O to an inhibitor's H": 2.58}, "height_of_its_Mo_above_the_undisturbed_layer's_highest_heavy_atom_Å": 2.4, "bader_charge_of_the_bound_molecule_e": -0.02}, "reactions": [{"sort": "loss of its CO to the gas", "equation": "Mo(CO)₆ → Mo(CO)₅* + CO"}, {"sort": "an attack at a lone pair of the inhibitor's O", "equation": "[C₁₁H₁₉O₂]* + Mo(CO)₆ → [C₁₁H₁₉O₂]Mo(CO)₅* + CO", "outcome": "DFT converged a saddle, which in the learned potential leads from the whole precursor to the products. On the way in between the inhibitors, the potential found no hump that lay above both its own top of the reaction and a level 1.1 eV under the gas.", "values": [{"quantity": "energy of the saddle, from the layer and the gas apart", "eV": {"r²SCAN+rVV10": 1.53, "HSE06-D3(BJ)": 1.56, "optB88-vdW": 1.34, "rev-vdW-DF2": 1.59, "ωB97M-V": 1.43}, "agreement": "The slab's 5 methods with dispersion agree on the sign, and span 0.25 eV, or 16% of r²SCAN+rVV10's value."}, {"quantity": "barrier, from the bound precursor to the saddle", "eV": {"r²SCAN+rVV10": 1.93, "HSE06-D3(BJ)": 1.99, "optB88-vdW": 1.88, "rev-vdW-DF2": 1.92, "ωB97M-V": 1.89}, "agreement": "The slab's 5 methods with dispersion span 0.11 eV, or 6% of r²SCAN+rVV10's value."}, {"quantity": "reaction energy with all the products on the surface, from the layer and the gas apart", "eV": {"r²SCAN+rVV10": 0.95, "HSE06-D3(BJ)": 0.94, "optB88-vdW": 0.72, "rev-vdW-DF2": 1.01, "ωB97M-V": 0.79}, "agreement": "The slab's 5 methods with dispersion agree on the sign, and span 0.29 eV, or 31% of r²SCAN+rVV10's value."}, {"quantity": "reaction energy with its last product in the gas, from the layer and the gas apart", "eV": {"r²SCAN+rVV10": 1.13, "HSE06-D3(BJ)": 1.15, "optB88-vdW": 0.99, "rev-vdW-DF2": 1.19, "ωB97M-V": 1.0}, "agreement": "The slab's 5 methods with dispersion agree on the sign, and span 0.20 eV, or 18% of r²SCAN+rVV10's value."}], "states": [{"state": "the reaction's top", "energy_eV": 1.53, "lengths_Å": {"Mo172–O145": 2.78, "Mo172–C173": 2.8}, "height_of_its_Mo_above_the_undisturbed_layer's_highest_heavy_atom_Å": 2.0, "bonded_neighbours_Å": {"O145": "C144 1.24", "Mo172": "C183 1.93, C175 2.03, C179 2.04, C177 2.05, C181 2.06", "C173": "O174 1.13"}, "bader_charges_e": {"O145": -1.23, "Mo172": 1.46, "C173": 1.12}, "gap_eV": {"r²SCAN+rVV10": 2.47, "HSE06-D3(BJ)": 3.18}, "dipole_e_Å": -0.81}, {"state": "the products on the surface", "energy_eV": 0.95, "lengths_Å": {"Mo172–O145": 2.26, "Mo172–C173": 4.56}, "height_of_its_Mo_above_the_undisturbed_layer's_highest_heavy_atom_Å": 1.6, "bonded_neighbours_Å": {"O145": "C144 1.25, Mo172 2.26", "Mo172": "C183 1.96, C179 2.02, C181 2.04, C175 2.05, C177 2.06, O145 2.26", "C173": "O174 1.13"}, "bader_charges_e": {"O145": -1.26, "Mo172": 1.5, "C173": 1.2}, "gap_eV": {"r²SCAN+rVV10": 2.33, "HSE06-D3(BJ)": 3.1}, "dipole_e_Å": -0.95}, {"state": "the surface without what leaves", "energy_eV": 1.13, "lengths_Å": {"Mo172–O145": 2.26}, "height_of_its_Mo_above_the_undisturbed_layer's_highest_heavy_atom_Å": 1.6, "bonded_neighbours_Å": {"O145": "C144 1.25, Mo172 2.26", "Mo172": "C183 1.96, C179 2.03, C175 2.04, C181 2.05, C177 2.06, O145 2.26"}, "bader_charges_e": {"O145": -1.26, "Mo172": 1.5}, "gap_eV": {"r²SCAN+rVV10": 2.22, "HSE06-D3(BJ)": 2.99}, "dipole_e_Å": -0.97}], "positions_Å": {"the reaction's top": "C144 1.43 8.97 20.07; O145 2.22 9.08 21.02; Mo172 3.14 8.10 23.45; C173 1.78 6.25 21.83; O174 1.59 5.13 21.85; C175 4.24 6.42 23.13; O176 4.94 5.52 22.99; C177 1.67 7.13 24.51; O178 0.92 6.62 25.21; C179 4.72 9.16 22.71; O180 5.66 9.76 22.44; C181 2.26 9.92 23.86; O182 1.86 10.95 24.12; C183 4.05 8.19 25.15; O184 4.59 8.24 26.17"}}], "rates": {"celsius": [150, 250, 350], "gas_pressure_Pa": 10, "log10_collisions_with_a_site_per_second": [4.2, 4.2, 4.1], "the_whole_molecule": {"vibrations": "estimated", "entropy_of_adsorption_J_per_mol_K_at_250_C_and_1_bar": -162, "desorption": {"log10_rate_constant_per_second": {"r²SCAN+rVV10": [12.9, "at once", "at once"], "rev-vdW-DF2": ["at once", "at once", "at once"], "optB88-vdW": [11.3, 12.3, 12.9], "HSE06-D3(BJ)": [12.6, "at once", "at once"], "ωB97M-V": [12.2, 13.0, "at once"]}}, "log10_share_of_sites_taken_if_it_did_not_react": {"r²SCAN+rVV10": [-8.7, -9.5, -9.9], "rev-vdW-DF2": [-9.7, -10.2, -10.6], "optB88-vdW": [-7.1, -8.1, -8.8], "HSE06-D3(BJ)": [-8.4, -9.2, -9.7], "ωB97M-V": [-8.0, -8.9, -9.4], "spread": [2.6, 2.1, 1.8]}}, "reactions": [{"equation": "Mo(CO)₆ → Mo(CO)₅* + CO"}, {"equation": "[C₁₁H₁₉O₂]* + Mo(CO)₆ → [C₁₁H₁₉O₂]Mo(CO)₅* + CO, where the inhibitor's group is in square brackets", "vibrations": "estimated", "over_its_transition_state_from_the_bound_molecule": {"log10_prefactor_per_second_at_250_C": 12.6, "arrhenius_activation_energy_eV_at_250_C": {"r²SCAN+rVV10": 1.92, "rev-vdW-DF2": 1.9, "optB88-vdW": 1.86, "HSE06-D3(BJ)": 1.97, "ωB97M-V": 1.88}, "log10_rate_constant_per_second": {"r²SCAN+rVV10": [-10.2, -5.9, -2.9], "rev-vdW-DF2": [-10.1, -5.7, -2.8], "optB88-vdW": [-9.6, -5.4, -2.5], "HSE06-D3(BJ)": [-10.9, -6.4, -3.4], "ωB97M-V": [-9.8, -5.5, -2.6], "spread": [1.3, 1.0, 0.9]}}, "log10_reverse_rate_constant_per_second": {"r²SCAN+rVV10": [5.5, 6.8, 7.7], "rev-vdW-DF2": [5.5, 6.8, 7.7], "optB88-vdW": [5.1, 6.5, 7.4], "HSE06-D3(BJ)": [5.0, 6.4, 7.3], "ωB97M-V": [4.8, 6.2, 7.2], "spread": [0.7, 0.6, 0.5]}, "desorption_of_its_by_product": {"log10_rate_constant_per_second": {"r²SCAN+rVV10": ["at once", "at once", "at once"], "rev-vdW-DF2": ["at once", "at once", "at once"], "optB88-vdW": [12.6, 13.0, "at once"], "HSE06-D3(BJ)": ["at once", "at once", "at once"], "ωB97M-V": ["at once", "at once", "at once"]}}, "log10_chance_that_a_colliding_molecule_reacts_before_it_leaves": {"r²SCAN+rVV10": [-23.2, -19.5, -17.0], "rev-vdW-DF2": [-23.9, -20.1, -17.5], "optB88-vdW": [-20.9, -17.6, -15.4], "HSE06-D3(BJ)": [-23.5, -19.8, -17.2], "ωB97M-V": [-22.0, -18.5, -16.1], "spread": [3.0, 2.5, 2.1]}, "log10_rate_per_site_per_second_if_it_were_the_only_reaction": {"r²SCAN+rVV10": [-19.0, -15.3, -12.8], "rev-vdW-DF2": [-19.7, -16.0, -13.4], "optB88-vdW": [-16.7, -13.5, -11.3], "HSE06-D3(BJ)": [-19.3, -15.7, -13.1], "ωB97M-V": [-17.8, -14.4, -12.0], "spread": [3.0, 2.5, 2.1]}}]}, "notes_on_the_results": {"doubts": ["D3's coefficients for Mo switch near these structures, by a step of about 0.12 eV for each such atom, so HSE06-D3(BJ)'s values are less sure."]}}, "on_the_layer_with_one_molecule_missing": {"the_layer_alone": {"room_above_the_roomiest_site_Å": 4.4, "gap_eV": {"r²SCAN+rVV10": 3.77, "HSE06-D3(BJ)": 4.66}, "band_edges_from_the_vacuum_eV": {"r²SCAN+rVV10": {"highest_filled": -5.69, "lowest_empty": -1.92}, "HSE06-D3(BJ)": {"highest_filled": -6.18, "lowest_empty": -1.52}}, "dipole_e_Å": 0.37}, "binding": {"value": {"quantity": "adsorption energy of the whole precursor, which is negative where it binds", "eV": {"r²SCAN+rVV10": -0.75, "HSE06-D3(BJ)": -0.78, "optB88-vdW": -0.89, "rev-vdW-DF2": -0.56, "ωB97M-V": -0.8}, "agreement": "The slab's 5 methods with dispersion agree on the sign, and span 0.33 eV, or 44% of r²SCAN+rVV10's value."}, "held_by": "hydrogen bonding of its O to the face's H", "shortest_distances_Å": {"its O to the face's H": 2.24}, "height_of_its_Mo_above_the_undisturbed_layer's_highest_heavy_atom_Å": -0.6, "bader_charge_of_the_bound_molecule_e": -0.05}, "reactions": [{"sort": "loss of its CO to the gas", "equation": "Mo(CO)₆ → Mo(CO)₅* + CO", "outcome": "DFT converged a saddle, which in the learned potential leads from the whole precursor to the products. On the way in between the inhibitors, the potential found no hump that lay above both its own top of the reaction and a level 1.1 eV under the gas.", "values": [{"quantity": "energy of the saddle, from the layer and the gas apart", "eV": {"r²SCAN+rVV10": 0.4, "HSE06-D3(BJ)": 0.45, "optB88-vdW": 0.19, "rev-vdW-DF2": 0.59, "ωB97M-V": 0.43}, "agreement": "The slab's 5 methods with dispersion agree on the sign, and span 0.40 eV, or 100% of r²SCAN+rVV10's value."}, {"quantity": "barrier, from the bound precursor to the saddle", "eV": {"r²SCAN+rVV10": 1.14, "HSE06-D3(BJ)": 1.23, "optB88-vdW": 1.08, "rev-vdW-DF2": 1.15, "ωB97M-V": 1.23}, "agreement": "The slab's 5 methods with dispersion span 0.15 eV, or 13% of r²SCAN+rVV10's value."}, {"quantity": "reaction energy with all the products on the surface, from the layer and the gas apart", "eV": {"r²SCAN+rVV10": -0.3, "HSE06-D3(BJ)": -0.28, "optB88-vdW": -0.46, "rev-vdW-DF2": -0.03, "ωB97M-V": -0.39}, "agreement": "The slab's 5 methods with dispersion agree on the sign, and span 0.43 eV, or 143% of r²SCAN+rVV10's value."}, {"quantity": "reaction energy with its last product in the gas, from the layer and the gas apart", "eV": {"r²SCAN+rVV10": -0.06, "HSE06-D3(BJ)": -0.04, "optB88-vdW": -0.17, "rev-vdW-DF2": 0.16, "ωB97M-V": -0.16}, "agreement": "The slab's 5 methods with dispersion disagree on the sign, and span 0.33 eV, about a value near zero."}], "states": [{"state": "the reaction's top", "energy_eV": 0.4, "lengths_Å": {"Mo142–O107": 2.67, "Mo142–C145": 2.69}, "height_of_its_Mo_above_the_undisturbed_layer's_highest_heavy_atom_Å": -1.6, "bonded_neighbours_Å": {"O107": "H108 0.96, Al73 1.85", "Mo142": "C151 1.93, C147 2.03, C153 2.04, C143 2.04, C149 2.05, C145 2.69", "C145": "O146 1.13, Mo142 2.69"}, "bader_charges_e": {"O107": -1.35, "Mo142": 1.51, "C145": 1.14}, "gap_eV": {"r²SCAN+rVV10": 2.41, "HSE06-D3(BJ)": 3.14}, "dipole_e_Å": -0.04}, {"state": "the products on the surface", "energy_eV": -0.3, "lengths_Å": {"Mo142–O107": 2.28, "Mo142–C145": 4.72}, "height_of_its_Mo_above_the_undisturbed_layer's_highest_heavy_atom_Å": -1.9, "bonded_neighbours_Å": {"O107": "H108 0.96, Al73 1.87, Mo142 2.28", "Mo142": "C151 1.96, C147 2.02, C153 2.03, C143 2.04, C149 2.06, O107 2.28", "C145": "O146 1.13"}, "bader_charges_e": {"O107": -1.38, "Mo142": 1.52, "C145": 1.23}, "gap_eV": {"r²SCAN+rVV10": 2.8, "HSE06-D3(BJ)": 3.54}, "dipole_e_Å": -0.11}, {"state": "the surface without what leaves", "energy_eV": -0.06, "lengths_Å": {"Mo142–O107": 2.27}, "height_of_its_Mo_above_the_undisturbed_layer's_highest_heavy_atom_Å": -2.0, "bonded_neighbours_Å": {"O107": "H108 0.96, Al73 1.87, Mo142 2.27", "Mo142": "C151 1.96, C147 2.00, C153 2.03, C143 2.06, C149 2.07, O107 2.27"}, "bader_charges_e": {"O107": -1.36, "Mo142": 1.52}, "gap_eV": {"r²SCAN+rVV10": 2.83, "HSE06-D3(BJ)": 3.56}, "dipole_e_Å": -0.05}], "positions_Å": {"the reaction's top": "Al73 2.87 8.32 14.93; O107 2.99 8.42 16.77; H108 2.58 9.20 17.16; Mo142 4.30 7.55 18.93; C143 3.80 5.95 20.10; O144 3.64 5.16 20.91; C145 2.23 6.26 17.80; O146 1.11 6.09 17.89; C147 5.70 6.47 17.92; O148 6.53 5.88 17.39; C149 2.83 8.58 19.93; O150 2.00 9.09 20.51; C151 5.52 7.82 20.40; O152 6.24 8.00 21.29; C153 5.21 9.27 18.30; O154 5.83 10.23 18.17"}}, {"sort": "an attack at a lone pair of the inhibitor's O", "equation": "[C₁₁H₁₉O₂]* + Mo(CO)₆ → [C₁₁H₁₉O₂]Mo(CO)₅* + CO", "outcome": "DFT converged a saddle, which in the learned potential leads from the whole precursor to the products. On the way in between the inhibitors, the potential found no hump that lay above both its own top of the reaction and a level 1.1 eV under the gas.", "values": [{"quantity": "energy of the saddle, from the layer and the gas apart", "eV": {"r²SCAN+rVV10": 1.17, "HSE06-D3(BJ)": 1.08, "optB88-vdW": 0.94, "rev-vdW-DF2": 1.25, "ωB97M-V": 1.11}, "agreement": "The slab's 5 methods with dispersion agree on the sign, and span 0.31 eV, or 26% of r²SCAN+rVV10's value."}, {"quantity": "barrier, from the bound precursor to the saddle", "eV": {"r²SCAN+rVV10": 1.92, "HSE06-D3(BJ)": 1.86, "optB88-vdW": 1.83, "rev-vdW-DF2": 1.81, "ωB97M-V": 1.91}, "agreement": "The slab's 5 methods with dispersion span 0.11 eV, or 6% of r²SCAN+rVV10's value."}, {"quantity": "reaction energy with all the products on the surface, from the layer and the gas apart", "eV": {"r²SCAN+rVV10": 0.58, "HSE06-D3(BJ)": 0.52, "optB88-vdW": 0.36, "rev-vdW-DF2": 0.71, "ωB97M-V": 0.49}, "agreement": "The slab's 5 methods with dispersion agree on the sign, and span 0.35 eV, or 60% of r²SCAN+rVV10's value."}, {"quantity": "reaction energy with its last product in the gas, from the layer and the gas apart", "eV": {"r²SCAN+rVV10": 0.8, "HSE06-D3(BJ)": 0.73, "optB88-vdW": 0.63, "rev-vdW-DF2": 0.9, "ωB97M-V": 0.71}, "agreement": "The slab's 5 methods with dispersion agree on the sign, and span 0.27 eV, or 34% of r²SCAN+rVV10's value."}], "states": [{"state": "the reaction's top", "energy_eV": 1.17, "lengths_Å": {"Mo142–O115": 2.97, "Mo142–C143": 3.13}, "height_of_its_Mo_above_the_undisturbed_layer's_highest_heavy_atom_Å": -0.2, "other_changes_among_the_surface's_own_bonds": "Al75–O79 formed, and Al75–O115 parted", "bonded_neighbours_Å": {"O115": "C114 1.26", "Mo142": "C153 1.92, C147 2.04, C145 2.04, C151 2.05, C149 2.05", "C143": "O144 1.13"}, "bader_charges_e": {"O115": -1.26, "Mo142": 1.44, "C143": 1.16}, "gap_eV": {"r²SCAN+rVV10": 2.49, "HSE06-D3(BJ)": 3.22}, "dipole_e_Å": -0.36}, {"state": "the products on the surface", "energy_eV": 0.58, "lengths_Å": {"Mo142–O115": 2.32, "Mo142–C143": 4.85}, "height_of_its_Mo_above_the_undisturbed_layer's_highest_heavy_atom_Å": -0.6, "other_changes_among_the_surface's_own_bonds": "Al75–O79 formed, and Al75–O115 parted", "bonded_neighbours_Å": {"O115": "C114 1.28, Mo142 2.32", "Mo142": "C153 1.95, C147 2.03, C151 2.03, C149 2.05, C145 2.06, O115 2.32", "C143": "O144 1.13"}, "bader_charges_e": {"O115": -1.28, "Mo142": 1.49, "C143": 1.2}, "gap_eV": {"r²SCAN+rVV10": 2.42, "HSE06-D3(BJ)": 3.18}, "dipole_e_Å": -0.62}, {"state": "the surface without what leaves", "energy_eV": 0.8, "lengths_Å": {"Mo142–O115": 2.33}, "height_of_its_Mo_above_the_undisturbed_layer's_highest_heavy_atom_Å": -0.5, "other_changes_among_the_surface's_own_bonds": "Al75–O79 formed, and Al75–O115 parted", "bonded_neighbours_Å": {"O115": "C114 1.28, Mo142 2.33", "Mo142": "C153 1.95, C151 2.03, C147 2.03, C149 2.05, C145 2.06, O115 2.33"}, "bader_charges_e": {"O115": -1.28, "Mo142": 1.49}, "gap_eV": {"r²SCAN+rVV10": 2.43, "HSE06-D3(BJ)": 3.19}, "dipole_e_Å": -0.64}]}], "rates": {"celsius": [150, 250, 350], "gas_pressure_Pa": 10, "log10_collisions_with_a_site_per_second": [4.2, 4.2, 4.1], "the_whole_molecule": {"vibrations": "estimated", "entropy_of_adsorption_J_per_mol_K_at_250_C_and_1_bar": -162, "desorption": {"log10_prefactor_per_second_at_250_C": 16.4, "arrhenius_activation_energy_eV_at_250_C": {"r²SCAN+rVV10": 0.64, "rev-vdW-DF2": 0.45, "optB88-vdW": 0.78, "HSE06-D3(BJ)": 0.67, "ωB97M-V": 0.69}, "log10_rate_constant_per_second": {"r²SCAN+rVV10": [8.8, 10.3, 11.3], "rev-vdW-DF2": [11.1, 12.1, 12.8], "optB88-vdW": [7.1, 8.9, 10.1], "HSE06-D3(BJ)": [8.4, 10.0, 11.0], "ωB97M-V": [8.2, 9.8, 10.9], "spread": [4.0, 3.2, 2.7]}}, "log10_share_of_sites_taken_if_it_did_not_react": {"r²SCAN+rVV10": [-4.6, -6.1, -7.2], "rev-vdW-DF2": [-6.9, -8.0, -8.7], "optB88-vdW": [-2.9, -4.8, -6.0], "HSE06-D3(BJ)": [-4.2, -5.8, -6.9], "ωB97M-V": [-4.0, -5.7, -6.7], "spread": [4.0, 3.2, 2.7]}}, "reactions": [{"equation": "Mo(CO)₆ → Mo(CO)₅* + CO", "vibrations": "calculated and estimated", "over_its_transition_state_from_the_bound_molecule": {"log10_prefactor_per_second_at_250_C": 11.8, "arrhenius_activation_energy_eV_at_250_C": {"r²SCAN+rVV10": 1.12, "rev-vdW-DF2": 1.13, "optB88-vdW": 1.06, "HSE06-D3(BJ)": 1.21, "ωB97M-V": 1.21}, "log10_rate_constant_per_second": {"r²SCAN+rVV10": [-1.6, 0.9, 2.7], "rev-vdW-DF2": [-1.7, 0.9, 2.6], "optB88-vdW": [-0.9, 1.5, 3.2], "HSE06-D3(BJ)": [-2.6, 0.1, 2.0], "ωB97M-V": [-2.6, 0.1, 2.0], "spread": [1.7, 1.4, 1.2]}}, "log10_reverse_rate_constant_per_second": {"r²SCAN+rVV10": [4.1, 5.6, 6.7], "rev-vdW-DF2": [4.9, 6.3, 7.2], "optB88-vdW": [4.5, 6.0, 7.0], "HSE06-D3(BJ)": [3.6, 5.3, 6.4], "ωB97M-V": [2.5, 4.4, 5.6], "spread": [2.4, 1.9, 1.6]}, "desorption_of_its_by_product": {"log10_rate_constant_per_second": {"r²SCAN+rVV10": ["at once", "at once", "at once"], "rev-vdW-DF2": ["at once", "at once", "at once"], "optB88-vdW": [12.7, "at once", "at once"], "HSE06-D3(BJ)": ["at once", "at once", "at once"], "ωB97M-V": ["at once", "at once", "at once"]}}, "log10_chance_that_a_colliding_molecule_reacts_before_it_leaves": {"r²SCAN+rVV10": [-10.5, -9.4, -8.6], "rev-vdW-DF2": [-12.8, -11.3, -10.2], "optB88-vdW": [-8.0, -7.4, -6.9], "HSE06-D3(BJ)": [-11.1, -9.9, -9.0], "ωB97M-V": [-10.9, -9.7, -8.9], "spread": [4.8, 3.9, 3.3]}, "log10_rate_per_site_per_second_if_it_were_the_only_reaction": {"r²SCAN+rVV10": [-6.3, -5.2, -4.5], "rev-vdW-DF2": [-8.6, -7.1, -6.1], "optB88-vdW": [-3.8, -3.2, -2.8], "HSE06-D3(BJ)": [-6.9, -5.7, -4.9], "ωB97M-V": [-6.7, -5.5, -4.8], "spread": [4.8, 3.9, 3.3]}}, {"equation": "[C₁₁H₁₉O₂]* + Mo(CO)₆ → [C₁₁H₁₉O₂]Mo(CO)₅* + CO, where the inhibitor's group is in square brackets", "vibrations": "estimated", "over_its_transition_state_from_the_bound_molecule": {"log10_prefactor_per_second_at_250_C": 12.7, "log10_rate_constant_per_second": {"r²SCAN+rVV10": [-9.6, -5.4, -2.5], "rev-vdW-DF2": [-8.3, -4.3, -1.6], "optB88-vdW": [-8.6, -4.5, -1.7], "HSE06-D3(BJ)": [-8.9, -4.8, -2.0], "ωB97M-V": [-9.5, -5.2, -2.3], "spread": [1.3, 1.1, 0.9]}}, "log10_rate_per_site_per_second_if_it_were_the_only_reaction": {"r²SCAN+rVV10": [-14.3, -11.5, -9.6], "rev-vdW-DF2": [-15.2, -12.3, -10.3], "optB88-vdW": [-11.5, -9.3, -7.7], "HSE06-D3(BJ)": [-13.1, -10.6, -8.9], "ωB97M-V": [-13.5, -10.9, -9.1], "spread": [3.7, 3.0, 2.6]}}]}}, "run_times": ["annealing of the layer with the learned potential PET-MAD and D3(BJ), 2 runs (141 to 171 atoms): 490 to 572 s each on 16 vCPUs (AMD EPYC).", "search for the precursor's poses on the layer with the learned potential PET-MAD and D3(BJ), 2 runs (154 to 184 atoms): 1,073 to 1,183 s each on 16 vCPUs (AMD EPYC).", "search for the precursor's reaction in the layer with the learned potential PET-MAD and D3(BJ), 5 runs (154 to 184 atoms): 2,061 to 3,908 s each on 16 vCPUs (AMD EPYC, Intel Xeon).", "r²SCAN+rVV10 relaxation of a molecule in the DFT code, with the learned potential PET-MAD choosing the steps, 2 runs (2 to 13 atoms): 14 to 85 s each on 8 vCPUs (AMD EPYC).", "r²SCAN+rVV10 single point of a molecule in the DFT code, with a search for lower electronic states, 2 runs (2 to 13 atoms): 18 to 46 s each on 8 vCPUs (AMD EPYC).", "r²SCAN+rVV10 relaxation, with the learned potential PET-MAD choosing the steps, 17 runs (141 to 184 atoms): 26 to 223 s each on 16 vCPUs (AMD EPYC, Intel Xeon).", "anneals by molecular dynamics, and relaxations with a learned potential, and not DFT, 5 runs (154 to 184 atoms): 135 to 243 s each on one shared H100.", "r²SCAN+rVV10 single point, with a search for lower electronic states, 14 runs (141 to 184 atoms): 43 to 339 s each on 16 vCPUs (AMD EPYC, Intel Xeon).", "r²SCAN+rVV10 held relaxation, with the learned potential PET-MAD choosing the steps (184 atoms): 127 s on 16 vCPUs (AMD EPYC).", "r²SCAN+rVV10 search for a saddle in the DFT code, with the learned potential PET-MAD choosing the steps, 6 runs (154 to 184 atoms): 145 to 432 s each on 16 vCPUs (AMD EPYC, Intel Xeon).", "rev-vdW-DF2 single point, with a search for lower electronic states, 2 runs (141 to 171 atoms): 61 to 116 s each on 16 vCPUs (Intel Xeon).", "optB88-vdW single point, with a search for lower electronic states, 2 runs (141 to 171 atoms): 112 to 145 s each on 16 vCPUs (Intel Xeon).", "HSE06-D3(BJ) single point, with a search for lower electronic states, 2 runs (141 to 171 atoms): 478 to 561 s each on 16 vCPUs (Intel Xeon).", "ωB97M-V single point, with a search for lower electronic states, 2 runs (141 to 171 atoms): 467 to 1,026 s each on 16 vCPUs (AMD EPYC, Intel Xeon).", "rev-vdW-DF2 single point of a molecule in the DFT code, with a search for lower electronic states, 2 runs (2 to 13 atoms): 12 to 25 s each on 8 vCPUs (AMD EPYC).", "optB88-vdW single point of a molecule in the DFT code, with a search for lower electronic states, 2 runs (2 to 13 atoms): 10 to 25 s each on 8 vCPUs (AMD EPYC).", "HSE06-D3(BJ) single point of a molecule in the DFT code, with a search for lower electronic states (13 atoms): 9 s on one H200.", "ωB97M-V single point of a molecule in the DFT code, with a search for lower electronic states (13 atoms): 17 s on one H200.", "HSE06-D3(BJ) single point of a molecule in the DFT code, with a search for lower electronic states (2 atoms): 11 s on 8 vCPUs (AMD EPYC).", "ωB97M-V single point of a molecule in the DFT code, with a search for lower electronic states (2 atoms): 28 s on 8 vCPUs (AMD EPYC).", "rev-vdW-DF2 single points on 5 structures in the DFT code, with a search for lower electronic states (184 atoms): 209 s on 16 vCPUs (AMD EPYC).", "optB88-vdW single points on 5 structures in the DFT code, with a search for lower electronic states (184 atoms): 598 s on 16 vCPUs (Intel Xeon).", "HSE06-D3(BJ) single points on 5 structures in the DFT code, with a search for lower electronic states (184 atoms): 1,112 s on 16 vCPUs (AMD EPYC).", "ωB97M-V single points on 5 structures in the DFT code, with a search for lower electronic states (184 atoms): 3,929 s on 16 vCPUs (AMD EPYC).", "rev-vdW-DF2 single points on 7 structures in the DFT code, with a search for lower electronic states (154 atoms): 767 s on 16 vCPUs (Intel Xeon).", "optB88-vdW single points on 7 structures in the DFT code, with a search for lower electronic states (154 atoms): 1,963 s on 16 vCPUs (Intel Xeon).", "HSE06-D3(BJ) single points on 7 structures in the DFT code, with a search for lower electronic states (154 atoms): 1,608 s on 16 vCPUs (Intel Xeon).", "ωB97M-V single points on 7 structures in the DFT code, with a search for lower electronic states (154 atoms): 9,065 s on 16 vCPUs (Intel Xeon).", "r²SCAN+rVV10 force constants by finite differences in the DFT code, 3 runs (141 to 154 atoms): 211 to 763 s each on 16 vCPUs (Intel Xeon).", "r²SCAN+rVV10 force constants by finite differences in the DFT code (13 atoms): 432 s on 8 vCPUs (AMD EPYC)."]}